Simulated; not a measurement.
{"formula": "Cs2WBr4F2", "space_group": "C2/m", "property": "a calculation that gave no result", "of": {"calculation": "magnetocrystalline anisotropy", "settings": {"functional": "r2SCAN", "self-consistent": false}}, "method": {"name": "magnetocrystalline anisotropy, for the crystal as relaxed in r²SCAN+U+rVV10 (U = 3 eV on W)", "program": "dft"}, "notes": ["The remaining notes are on the crystal's structure and ground state.", "The magnetic orders were compared without spin–orbit coupling, which is strong on W, and can change which is lowest.", "r²SCAN+U+rVV10 can choose the wrong magnetic order, or give one to a crystal that really has none."], "caution": "The crystal's structure or ground state is in some doubt; see the notes after the results.", "structure": {"cell": {"a": 12.128, "b": 7.496, "c": 6.056, "beta": 103.25}, "sites": [["Cs", "4i", 0.3286, 0, 0.6623], ["W", "2a", 0, 0, 0], ["Br", "8j", 0.0948, 0.2434, 0.8083], ["F", "4i", 0.1307, 0, 0.2544]], "relaxed_in": "r²SCAN+U+rVV10 (U = 3 eV on W)", "starting_structure": "a calculated one from the Alexandria database"}, "ground_state": {"method": "r²SCAN+U+rVV10", "program": "dft", "energy_above_hull_meV_per_atom": 27, "magnetic_order": "antiferromagnetic"}, "notes_on_the_results": {"notes": ["The anisotropy is not settled, since in r²SCAN the moments shrink to 0.00 μB or less, from 0.87 in the ground state.", "The remaining notes are on the crystal's structure and ground state.", "The gap in r²SCAN+U+rVV10 may be too narrow, but a U on Mo or W can also open a gap in a crystal that is really a metal."]}, "run_times": {"this_calculation": ["r²SCAN single point with force-theorem magnetic anisotropy, stopped by an error, 2 runs (18 atoms, 18 k-points, spin-polarised): 97 s to 2.9 min each on 16 vCPUs (Intel Xeon).", "r²SCAN single point, 4 runs (18 atoms, spin-polarised): from 25 s to 59 s (both of those: 36 k-points) on 16 vCPUs (Intel Xeon), summing to 2.8 min.", "Together these used 1.9 vCPU-hours."]}}